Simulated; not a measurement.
{"formula": "Rb2AuSb", "space_group": "Cmcm", "property": "spin–orbit splittings at the band edges", "method": {"name": "r²SCAN with spin–orbit coupling", "program": "dft", "known_error": "In our tests on 11 semiconductors with no atom heavier than tellurium, r²SCAN's split-off energies were typically 5% under the measured ones (in Carrier and Wei, arXiv:cond-mat/0403409), while its gaps are usually too narrow, and its spin splittings have had only one test against measurement (Sakano et al., arXiv:1205.3005)."}, "notes": ["The bands, and so the gap, were made self-consistent with spin–orbit coupling, with no atom moved.", "The crystal has an inversion, which with time reversal keeps every level twofold, so no band's spins are split.", "The remaining notes are on the crystal's structure and ground state.", "The gap in r²SCAN+rVV10 is typically 20 to 30% too narrow, by our tests."], "structure": {"cell": {"a": 10.894, "b": 7.925, "c": 6.774}, "sites": [["Rb", "8g", 0.1677, 0.3284, 0.25], ["Au", "4a", 0, 0, 0], ["Sb", "4c", 0, 0.742, 0.25]], "relaxed_in": "r²SCAN+rVV10", "starting_structure": "a calculated one, made by putting other elements into a structure from the Materials Project or the Crystallography Open Database and relaxing it with the learned potential PET-OMat"}, "values": {"r²SCAN_gap_without_the_coupling_eV": 1.39, "r²SCAN_gap_with_the_coupling_eV": 1.31, "valence_top_at": "Γ", "conduction_bottom_at": "Γ", "valence_spin_splitting_meV": 0, "valence_spin_splitting_coefficient_α_eV_Å": 0, "conduction_spin_splitting_meV": 0, "conduction_spin_splitting_coefficient_α_eV_Å": 0}, "ground_state": {"method": "r²SCAN+rVV10", "program": "dft", "energy_above_hull_meV_per_atom": 0, "magnetic_order": "none"}, "notes_on_the_results": {"notes": ["Without the coupling, neither edge is a threefold level that lies clear of the other bands, so no split-off energy is given."]}, "run_times": {"this_property": ["r²SCAN single point, 2 runs (8 atoms): 8 s (36 k-points) and 14 s (144 k-points) on 4 vCPUs (AMD EPYC).", "r²SCAN single point with band energies, 2 runs (8 atoms, 36 k-points): 9 s (bands at 4 k-points) and 19 s (bands at 55 k-points) on 4 vCPUs (AMD EPYC).", "r²SCAN+SOC single point with band energies (8 atoms, 36 k-points, with a search for the band edges over many further k-points): 8 s on 16 vCPUs (AMD EPYC).", "Together these used 5.5 vCPU-minutes."]}}